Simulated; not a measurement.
{"formula": "SrMg2Ni2", "space_group": "I4/mmm", "property": "relaxed structure and formation energy", "method": {"name": "r²SCAN", "program": "dft", "known_error": "On alloys and other crystals with few anions or none in our tests, it missed measured formation enthalpies by 0.05 eV per atom and volumes by 1.5% on average. Its competing phases and elements may have used any of our builds. Put on one zero, their energies agreed within 0.13 meV per atom in nine of ten, but about one magnetic run in fifty ended in another state."}, "notes": ["A learned potential took the relaxation's first steps, and DFT finished it. No distortion of lower symmetry was looked for, except any that an order of spins or orbitals brings, so the crystal may be unstable against one.", "The hull is built from a list of measured and predicted phases of these elements, in the same method. Most of those were relaxed by a learned potential and then loosely by DFT, which in a few left the potential's cell as it was.", "In our tests the cohesive energies of 22 transition metals missed by 0.4 eV per atom on average, and a compound carries its elements' errors in proportion.", "The states at the Fermi level are averaged over about 0.1 eV.", "Our list of phases has no other structure of this formula, so none was compared."], "structure": {"cell": {"a": 4.268, "c": 11.099}, "sites": [["Sr", "2a", 0, 0, 0], ["Mg", "4d", 0, 0.5, 0.25], ["Ni", "4e", 0, 0, 0.3968]], "relaxed_in": "r²SCAN", "before_relaxation": {"source": "a calculated one from the Alexandria database", "space_group": "I4/mmm", "cell": {"a": 4.276, "c": 11.237}, "sites": [["Sr", "2a", 0, 0, 0], ["Mg", "4d", 0, 0.5, 0.25], ["Ni", "4e", 0, 0, 0.3958]]}}, "values": {"formation_energy_eV_per_atom": -0.007, "energy_above_hull_meV_per_atom": 127, "cohesive_energy_eV_per_atom": 2.91, "band_gap_eV": 0.0, "states_at_fermi_level_per_eV_per_atom": 0.51, "unenhanced_sommerfeld_coefficient_mJ_per_K2_per_mol_of_atoms": 1.19, "density_g_per_cm3": 4.17, "volume_Å3_per_atom": 20.22, "magnetic_order": "none", "dimensions_of_bonding": 3, "is_polar": false, "nearest_neighbours_Å": {"Ni–Ni": 2.29, "Mg–Ni": 2.69, "Sr–Ni": 3.23}, "neighbours": {"Sr": "8 Ni at 3.23 Å and 8 Mg at 3.50 Å", "Mg": "4 Ni at 2.69 Å, 4 Mg at 3.02 Å and 4 Sr at 3.50 Å [distorted cuboctahedron]", "Ni": "1 Ni at 2.29 Å, 4 Mg at 2.69 Å and 4 Sr at 3.23 Å"}, "lowest_mixture_of_other_formulas": [{"formula": "MgNi2", "space_group": "P6_3/mmc", "share_of_atoms": 0.6, "formation_energy_eV_per_atom": -0.167, "structure_is_from": "the Materials Project"}, {"formula": "SrMg2", "space_group": "P6_3/mmc", "share_of_atoms": 0.3, "formation_energy_eV_per_atom": -0.111, "structure_is_from": "the Materials Project"}, {"formula": "Sr", "share_of_atoms": 0.1}], "energy_above_that_mixture_meV_per_atom": 127}, "notes_on_the_results": {"notes": ["The formation energy is relative to fcc Sr (ferromagnetic in r²SCAN, unlike the real metal; the moments lower that metal by about 8 meV per Sr atom), hcp Mg and ferromagnetic fcc Ni.", "No lower state came from starting with parallel or opposed spins."]}, "run_times": {"relaxation_and_ground_state": ["The learned potential PET-OMat, first guess at the structure, which DFT may not use (5 atoms): 8 s on 4 vCPUs (AMD EPYC).", "r²SCAN single point, 12 runs: from 7 s (5 atoms, 392 k-points, light settings) to 19 s (10 atoms, 200 k-points, spin-polarised, light settings) on 4 vCPUs (Intel Xeon), summing to 2.6 min.", "r²SCAN relaxation, 2 runs (5 atoms, 5 steps): 19 s (864 k-points) and 21 s (400 k-points) on 4 vCPUs (Intel Xeon).", "r²SCAN single point with band energies (5 atoms, 512 k-points, bands at 199 k-points): 23 s on 4 vCPUs (Intel Xeon).", "Together these used 15 vCPU-minutes."]}}